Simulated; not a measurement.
{"material": "GaN with Sr on 8.33% of the cation sites and Ge on 8.33% of the cation sites, stress-free", "wanted": "its permittivity, stiffness and piezoelectric constants", "series": ["GaN with 4 X on cation sites and 4 Ge on cation sites, in a cell of 48 formula units, stress-free: the element X changes", "GaN with 4 Sr on cation sites and 4 X on cation sites, in a cell of 48 formula units, stress-free: the element X changes", "GaN with n Sr on cation sites and n Ge on cation sites, in a cell of 48 formula units, stress-free: the number n changes"], "method": "Plane-wave PAW DFT in our DFT code, at 0 K, in a neutral periodic cell of 48 formula units, Ga40Sr4Ge4N48, with a smooth cutoff centred at 570 eV (510 in HSE06). Structures were searched with the learned potential PET-MAD, and relaxed on the forces of r²SCAN+rVV10. The cations are in one fixed quasi-random arrangement. The cell's a and c are relaxed, and it keeps its hexagonal shape. Values in r²SCAN, PBEsol, LDA and HSE06 are each relaxed again in that functional, on its own lattice. Gaps are between the last filled and the first empty level on four k-points that include Γ, after a search for lower electronic states. Optical permittivities and Born charges are by perturbation theory, on k-points that our DFT code refines. The ions' harmonic response, the stiffness and the Berry phases are by finite differences on a shifted 2×2×2 k-mesh, and in HSE06 on those four points.", "definitions": "Permittivities are relative and at fixed strain, stiffnesses are at fixed field, and piezoelectric constants are the proper ones. All are those of one domain, with no part from moving walls, hopping defects or a change of phase. Axis 3 is c, from a cation to the anion that it bonds along c, and the tensors are averaged about it. d33f = e33/C33 and e31f = e31 − e33·C13/C33 are a clamped film's, kt² = e33²/(e33² + ε₀·ε33·C33), and the sound speed is the longitudinal one at open circuit. The effective polar frequency is that at which one vibration with all the Born charges' strength would give the ions' part of the permittivity. The shifts are means along axis 3, for a field or a strain along it, and linearity is tested only there. Coordinations are Hoppe's effective ones.", "known_errors": ["Mean errors of r²SCAN+rVV10 against measurements at room temperature, with marks that were set beforehand: undoped wurtzites' stiffness, 5% on 15 values (mark 10%); undoped wurtzites' piezoelectric constants, 17% on 6 values (mark 20%); undoped wurtzites' static permittivity, 8% on 5 values (mark 15%); d33 in wurtzite alloys other than AlScN, 57% on 4 values (mark 30%), which misses; their gain in d33, 37% on 6 changes with doping (mark 50%); wurtzites' optical permittivity, 12% on 11 values (mark 10%) and 37% on 5 changes with doping (mark 50%), which misses.", "For GaN alone, the sizes were off by these amounts: static permittivity +0 to +1% (2 values); stiffness −2 to +5% (5 values); optical permittivity +1% (1 value).", "Most alloys' measured values are films' or resonators', and laboratories differ by up to about half, so that error may not all be the method's. Strained films, GaN's piezoelectric constants and hosts other than AlN, GaN and ZnO weren't checked against measurements.", "Against denser k-meshes, in three alloys, the semilocal permittivities, stiffnesses and e33 moved by 0.2% at most, and the shears' e by under 2%.", "In 8 polar cells VASP, along our DFT code's patterns of shifts, differed on average by 12.6% in the ions' part of ε33, 1.2% in e33 and 0.3% in C33.", "In 12 nitride alloys, the standard deviation between two or three quasi-random arrangements was 0 to 8% in e33, 1 to 12% in d33f and 0 to 5% in ε33."], "doubts": ["Some of these results are doubtful; see the notes after them."], "phases": {"wurtzite": {"static_permittivity_33": {"r²SCAN+rVV10": 11.87, "r²SCAN": 11.89, "PBEsol": 13.04, "LDA": 13.49, "HSE06": 11.35}, "static_permittivity_11": {"r²SCAN+rVV10": 10.44, "r²SCAN": 10.53, "PBEsol": 11.13, "LDA": 10.72, "HSE06": 10.07}, "optical_permittivity_33": {"r²SCAN+rVV10": 5.83, "r²SCAN": 5.82, "PBEsol": 6.42, "LDA": 6.2, "HSE06": 5.4}, "optical_permittivity_11": {"r²SCAN+rVV10": 5.67, "r²SCAN": 5.66, "PBEsol": 6.23, "LDA": 6.03, "HSE06": 5.27}, "e33_C_per_m2": {"r²SCAN+rVV10": 0.8, "r²SCAN": 0.71, "PBEsol": 0.89, "LDA": 1.09, "HSE06": 0.73}, "e31_C_per_m2": {"r²SCAN+rVV10": -0.32, "r²SCAN": -0.29, "PBEsol": -0.28, "LDA": -0.34, "HSE06": -0.31}, "e15_C_per_m2": {"r²SCAN+rVV10": -0.35, "r²SCAN": -0.32, "PBEsol": -0.33, "LDA": -0.37, "HSE06": -0.32}, "d33_pm_per_V": {"r²SCAN+rVV10": 3.4, "r²SCAN": 3.1, "PBEsol": 3.9, "LDA": 4.5, "HSE06": 3.1}, "d31_pm_per_V": {"r²SCAN+rVV10": -1.6, "r²SCAN": -1.4, "PBEsol": -1.6, "LDA": -1.9, "HSE06": -1.5}, "d15_pm_per_V": {"r²SCAN+rVV10": -4.4, "r²SCAN": -4.0, "PBEsol": -4.4, "LDA": -4.6, "HSE06": -3.9}, "d33f_pm_per_V": {"r²SCAN+rVV10": 2.46, "r²SCAN": 2.21, "PBEsol": 2.95, "LDA": 3.35, "HSE06": 2.23}, "e31f_C_per_m2": {"r²SCAN+rVV10": -0.56, "r²SCAN": -0.51, "PBEsol": -0.55, "LDA": -0.68, "HSE06": -0.53}, "thickness_coupling_kt2_percent": {"r²SCAN+rVV10": 1.8, "r²SCAN": 1.5, "PBEsol": 2.2, "LDA": 3.0, "HSE06": 1.6}, "C33_GPa": {"r²SCAN+rVV10": 325, "r²SCAN": 321, "PBEsol": 303, "LDA": 325, "HSE06": 326}, "C11_GPa": {"r²SCAN+rVV10": 301, "r²SCAN": 298, "PBEsol": 284, "LDA": 303, "HSE06": 306}, "C12_GPa": {"r²SCAN+rVV10": 123, "r²SCAN": 118, "PBEsol": 115, "LDA": 125, "HSE06": 120}, "C13_GPa": {"r²SCAN+rVV10": 100, "r²SCAN": 97, "PBEsol": 93, "LDA": 101, "HSE06": 99}, "C44_GPa": {"r²SCAN+rVV10": 79, "r²SCAN": 80, "PBEsol": 75, "LDA": 80, "HSE06": 83}, "sound_speed_along_c_km_per_s": {"r²SCAN+rVV10": 7.46, "r²SCAN": 7.42, "PBEsol": 7.23, "LDA": 7.41, "HSE06": 7.48}, "gap_eV": {"r²SCAN+rVV10": 1.47, "r²SCAN": 1.46, "PBEsol": 1.05, "LDA": 1.26, "HSE06": 2.37}, "lattice_constants_A": {"r²SCAN+rVV10": [3.233, 5.266], "r²SCAN": [3.241, 5.278], "PBEsol": [3.239, 5.273], "LDA": [3.208, 5.225], "HSE06": [3.241, 5.269]}, "what_explains_them_in_r²SCAN+rVV10": {"c_over_a": 1.629, "mean_u": 0.377, "least_and_most_buckling_of_a_column_A": [0.43, 0.75], "volume_per_cation_site_A3": 23.84, "density_g_per_cm3": 5.953, "by_element": {"Ga": {"coordination": 3.9, "bond_A": 1.95, "bader_charge_e": 1.65, "born_charge_11_33_e": [2.67, 2.79], "shift_against_N_pm_per_MV_per_cm": 0.29, "shift_against_N_pm_per_percent_of_strain": 0.72}, "Sr": {"coordination": 4.0, "bond_A": 2.367, "bader_charge_e": 1.44, "born_charge_11_33_e": [2.29, 2.42], "shift_against_N_pm_per_MV_per_cm": 0.12, "shift_against_N_pm_per_percent_of_strain": 2.08}, "Ge": {"coordination": 3.9, "bond_A": 1.897, "bader_charge_e": 2.04, "born_charge_11_33_e": [3.13, 3.34], "shift_against_N_pm_per_MV_per_cm": 0.32, "shift_against_N_pm_per_percent_of_strain": 1.09}, "N": {"coordination": 3.7, "bond_A": 1.947, "bader_charge_e": -1.66, "born_charge_11_33_e": [-2.67, -2.8]}}, "largest_shear_stress_that_the_held_shape_leaves_GPa": 0.3, "effective_polar_frequency_11_33_per_cm": [516, 480], "ions'_part_of_the_permittivity_33": {"linear": 6.04, "between fields of ±1 MV/cm": 6.05}, "with_the_ions_clamped": {"e33_C_per_m2": -0.82, "C33_GPa": 413}, "ions'_part_of_e33_C_per_m2": {"linear": 1.62, "between strains of ±0.5%": 1.62}}}}, "changes": {"from": "GaN, stress-free", "the wurtzite phase's static permittivity along c": {"r²SCAN+rVV10": 1.33, "r²SCAN": 1.26, "PBEsol": 1.85, "LDA": 2.79, "HSE06": 1.07, "methods_agree_on_the_sign": "yes"}, "the wurtzite phase's e33, in C/m²": {"r²SCAN+rVV10": 0.01, "r²SCAN": -0.02, "PBEsol": 0.14, "LDA": 0.28, "HSE06": -0.04, "methods_agree_on_the_sign": "no"}, "the wurtzite phase's d33 with its plane clamped, in pm/V": {"r²SCAN+rVV10": 0.5, "r²SCAN": 0.39, "PBEsol": 0.99, "LDA": 1.37, "HSE06": 0.31, "methods_agree_on_the_sign": "yes"}, "the wurtzite phase's thickness coupling kt², in %": {"r²SCAN+rVV10": 0.2, "r²SCAN": 0.1, "PBEsol": 0.7, "LDA": 1.3, "HSE06": 0.0, "methods_agree_on_the_sign": "too close to tell"}, "the wurtzite phase's C33, in GPa": {"r²SCAN+rVV10": -79, "r²SCAN": -78, "PBEsol": -79, "LDA": -84, "HSE06": -75, "methods_agree_on_the_sign": "yes"}}, "r²SCAN+rVV10_structure_of_the_wurtzite_phase": {"cell_A": [[9.7, 0.0, 0.0], [0.0, 11.201, 0.0], [0.0, 0.0, 10.531]], "fractional_positions": {"Ga": "0.9995 0.9984 0.9992; 0.1637 0.2483 0.9949; 0.0000 0.1665 0.2475; 0.1607 0.4105 0.2525; 0.9987 0.9994 0.4999; 0.1645 0.2546 0.4990; 0.9957 0.1675 0.7474; 0.1647 0.4110 0.7424; 0.0044 0.4995 0.9948; 0.1634 0.7509 0.0087; 0.9971 0.6642 0.2549; 0.1625 0.9188 0.2488; 0.9975 0.5019 0.5038; 0.1530 0.7526 0.4982; 0.9987 0.6674 0.7485; 0.1562 0.9170 0.7574; 0.3310 0.9938 0.9942; 0.4989 0.2572 0.0069; 0.3308 0.1702 0.2422; 0.4999 0.4141 0.2464; 0.4966 0.2518 0.4918; 0.3311 0.1576 0.7551; 0.3257 0.4984 0.0167; 0.4996 0.7425 0.0069; 0.5058 0.9204 0.2538; 0.5111 0.7495 0.4967; 0.5012 0.9124 0.7522; 0.8307 0.2606 0.9903; 0.6671 0.1655 0.2567; 0.6700 0.9972 0.5036; 0.8349 0.2478 0.4981; 0.6658 0.1670 0.7369; 0.8383 0.4203 0.7468; 0.6702 0.5036 0.0033; 0.8382 0.7466 0.9945; 0.8332 0.9201 0.2583; 0.6723 0.5021 0.4980; 0.8364 0.7520 0.5032; 0.6763 0.6706 0.7452; 0.8422 0.9133 0.7463", "Sr": "0.3338 0.0103 0.5046; 0.5091 0.4013 0.7610; 0.3330 0.6717 0.7621; 0.6678 0.0110 0.9845", "Ge": "0.3305 0.6638 0.2489; 0.3278 0.4958 0.4923; 0.8374 0.4157 0.2502; 0.6731 0.6672 0.2545", "N": "0.9956 0.0016 0.1863; 0.1615 0.2512 0.1808; 0.0006 0.1679 0.4345; 0.1601 0.4223 0.4353; 0.9994 0.0062 0.6858; 0.1642 0.2442 0.6874; 0.9938 0.1673 0.9365; 0.1692 0.4150 0.9353; 0.9949 0.4969 0.1881; 0.1663 0.7453 0.1982; 0.9933 0.6613 0.4371; 0.1402 0.9053 0.4249; 0.0030 0.4995 0.6884; 0.1384 0.7645 0.6769; 0.0055 0.6625 0.9400; 0.1621 0.9139 0.9478; 0.3343 0.9980 0.1897; 0.5046 0.2481 0.1918; 0.3276 0.2058 0.4163; 0.5006 0.4256 0.4364; 0.3273 0.9910 0.7269; 0.4916 0.2101 0.6650; 0.3351 0.1687 0.9443; 0.4969 0.4270 0.9889; 0.3260 0.5001 0.2066; 0.5050 0.7391 0.1991; 0.3323 0.6621 0.4333; 0.5251 0.9033 0.4303; 0.3148 0.4853 0.6597; 0.5300 0.7596 0.6732; 0.3282 0.6626 0.9896; 0.4763 0.8928 0.9345; 0.6712 0.0021 0.2084; 0.8314 0.2585 0.1862; 0.6684 0.1682 0.4405; 0.8358 0.4143 0.4290; 0.6733 0.9979 0.6958; 0.8341 0.2551 0.6824; 0.6605 0.2143 0.9141; 0.8367 0.4259 0.9367; 0.6785 0.5045 0.1972; 0.8292 0.7480 0.1897; 0.6753 0.6639 0.4298; 0.8351 0.9162 0.4437; 0.6943 0.5135 0.6748; 0.8385 0.7502 0.6864; 0.6678 0.6657 0.9388; 0.8620 0.8998 0.9266"}}, "notes_on_the_results": {"doubts": ["The wurtzite phase's atoms moved further after its cell was relaxed, which leaves a stress of 0.3 GPa in LDA."]}, "run_times": ["one phase's search with PET-MAD, and its r²SCAN+rVV10 relaxations in our DFT code, 2 runs (96 atoms): 135 to 175 s each on 8 vCPUs (AMD EPYC, Intel Xeon).", "r²SCAN+rVV10 relaxations and responses to fields and strains, for 1 phase, in our DFT code (96 atoms): 135 s on one H100.", "the phases relaxed again in r²SCAN, in our DFT code, with steps from PET-MAD (96 atoms): 71 s on 8 vCPUs (Intel Xeon).", "r²SCAN relaxations and responses to fields and strains, for 1 phase, in our DFT code (96 atoms): 92 s on one H100.", "the phases relaxed again in PBEsol, in our DFT code, with steps from PET-MAD (96 atoms): 106 s on 8 vCPUs (Intel Xeon).", "PBEsol relaxations and responses to fields and strains, for 1 phase, in our DFT code (96 atoms): 76 s on one H100.", "the phases relaxed again in LDA, in our DFT code, with steps from PET-MAD (96 atoms): 58 s on 8 vCPUs (Intel Xeon).", "LDA relaxations and responses to fields and strains, for 1 phase, in our DFT code (96 atoms): 69 s on one H100.", "HSE06 relaxations and responses to fields and strains, for 1 phase, in our DFT code (96 atoms): 252 s on one H100."]}